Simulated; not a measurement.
{"material": "amorphous Si₄₉Al₃₄Mg₁₇ oxide", "nominal_atomic_percent": {"Al": 12.78, "Mg": 6.39, "O": 62.41, "Si": 18.42}, "how_its_cells_were_made": "The learned potential PET-MAD-S 1.6 cooled 6 melts of about 97 atoms (starting temperature 3600 to 4300 K) at 80 to 94 K/ps, with its pressure corrected to DFT's, to 45% of their starting temperature, and then to 300 K in a few ps. VASP, in r²SCAN+rVV10 without spin, then relaxed each glass's atoms and volume at 0 K. Springs kept the hot anions from pairing. So fast a quench leaves more disorder than a real glass has, and the composition may really crystallise or unmix.", "cell": "Number 1 of 6. One cell's values scatter about the glass's.", "atoms_in_the_cell": {"Al": 12, "Mg": 6, "O": 60, "Si": 18}, "structure": {"method": "A learned potential's quench, last relaxed in r²SCAN+rVV10 by our DFT code.", "cubic_cell_side_angstrom": 10.631, "positions_angstrom": {"Al": [[2.98, 4.2, 8.87], [9.82, 5.98, 0.42], [5.4, 6.09, 9.58], [6.95, 6.81, 6.82], [9.3, 0.55, 9.92], [7.84, 7.51, 9.35], [3.06, 6.31, 3.4], [10.34, 3.38, 8.85], [10.22, 9.14, 6.27], [10.23, 4.22, 3.03], [1.64, 2.03, 9.97], [4.8, 2.76, 4.81]], "Mg": [[5.0, 8.97, 10.63], [4.79, 10.53, 3.02], [8.14, 3.65, 0.58], [2.7, 6.97, 9.05], [8.03, 9.13, 4.45], [3.52, 2.99, 2.09]], "O": [[5.53, 5.89, 6.49], [3.55, 9.82, 6.07], [4.43, 3.5, 6.32], [3.65, 2.66, 9.63], [0.99, 9.71, 1.84], [2.16, 7.57, 2.64], [8.71, 10.13, 6.12], [9.45, 3.39, 7.42], [2.44, 5.29, 10.27], [6.59, 2.58, 0.26], [5.59, 5.85, 0.68], [6.99, 7.98, 0.2], [8.11, 0.16, 8.71], [4.6, 6.99, 3.76], [4.49, 7.55, 9.38], [1.41, 8.01, 9.87], [10.44, 9.11, 7.97], [1.56, 3.69, 5.99], [1.01, 9.39, 5.39], [1.89, 3.0, 0.88], [8.61, 3.57, 2.57], [9.94, 9.55, 10.5], [2.85, 10.06, 3.61], [7.82, 1.24, 3.37], [1.84, 1.2, 5.33], [2.56, 5.52, 7.65], [6.83, 3.71, 7.28], [0.65, 2.97, 3.61], [2.41, 5.88, 4.92], [9.49, 7.83, 5.33], [6.11, 3.28, 3.77], [7.66, 8.35, 7.79], [3.24, 2.87, 4.0], [8.39, 5.62, 6.31], [2.95, 4.93, 2.22], [6.19, 10.19, 6.86], [4.66, 1.5, 1.82], [2.43, 0.51, 9.57], [9.56, 7.15, 9.55], [8.33, 3.17, 5.14], [0.37, 5.05, 1.56], [8.92, 1.21, 0.87], [10.04, 7.47, 1.43], [5.08, 0.41, 10.04], [3.82, 9.35, 1.47], [6.99, 7.03, 2.77], [4.75, 4.7, 8.68], [9.91, 5.49, 4.11], [6.14, 9.3, 3.64], [6.67, 0.05, 1.32], [6.87, 7.66, 5.27], [10.52, 1.71, 9.55], [9.69, 4.39, 10.1], [1.44, 3.35, 8.75], [8.13, 5.68, 0.86], [5.03, 1.02, 5.0], [0.32, 6.01, 6.52], [8.98, 9.71, 2.44], [6.94, 6.21, 8.67], [4.29, 1.08, 7.62]], "Si": [[7.69, 9.97, 7.4], [2.28, 10.28, 5.13], [1.78, 5.29, 6.24], [6.89, 6.63, 1.22], [1.88, 4.65, 1.02], [2.46, 9.08, 2.29], [1.77, 2.71, 4.73], [7.66, 2.86, 3.7], [9.75, 6.25, 5.48], [10.21, 9.02, 1.5], [4.79, 0.2, 6.38], [8.1, 0.42, 2.0], [3.86, 1.13, 9.16], [8.25, 3.92, 6.56], [10.63, 8.43, 9.38], [5.98, 7.69, 3.9], [5.38, 4.46, 7.16], [5.77, 1.3, 0.66]]}}, "density": {"method": "The volume that VASP's r²SCAN+rVV10 gave after the learned potential's quench.", "known_error": "It was 4% from the measured density (root mean square) in 45 oxide glasses and dense films.", "g_per_cm3": 2.67}, "thermal_conductivity": {"method": "Calculated by the harmonic theory of Allen and Feldman, in r²SCAN+rVV10 without spin, by our plane-wave PAW DFT code. That relaxed the cell's atoms again at its volume, to 0.003 eV/Å, and found its force constants by perturbation theory, at 500 eV and Γ. They were interpolated to 4×4×4 wavevectors, with the long-ranged forces of the Born charges. A mode's diffusivity sums its couplings to the others by the heat flux, and we gave that sum's delta function a Gaussian's standard deviation of 1.5 meV, which is four spacings of the lower half of the modes. The modes have Bose–Einstein statistics, and the structure is frozen at every temperature. Anharmonicity, the long free paths of sound waves, any electrons' heat and a film's interfaces are left out.", "known_error": "It usually reads low, and it failed its check on films. For about 55 bulk oxide glasses at room temperature, it gave a median 0.8 of the measured value, and 0.65 to 1.1 for eight in ten. About a quarter of those were measured as diffusivities, which we multiplied by our own heat capacities. For 19 oxide and nitride films the median was 0.8 too, but that range was 0.5 to 1.6, and it predicted the changes between one laboratory's films no better than assuming none. In–Zn and In–Ga–Zn oxides read 0.45 to 0.75, and no oxide of Hf or Zr could be checked. Other temperatures are nearly unchecked, and the cold values can be much lower still, as Si₃N₄'s was at 100 K.", "at_300_k_w_per_m_k": 1.05, "along_x_y_and_z_at_300_k_w_per_m_k": [1.13, 0.919, 1.1], "by_temperature_w_per_m_k": {"100 K": 0.48, "150 K": 0.698, "200 K": 0.853, "250 K": 0.965, "300 K": 1.05, "400 K": 1.16, "500 K": 1.22, "600 K": 1.27}}, "dielectric_response": {"method": "Perturbation theory in r²SCAN+rVV10 by our DFT code, on a shifted 2×2×2 mesh, with the ions' part from the harmonic modes at Γ. One soft mode can dominate that part in a cell.", "known_error": "These weren't themselves checked against measurements. In 356 oxide cells both constants were a median 2% above those of a method in VASP, whose static constant erred by about 25% against measured oxides. That one was 1.6 to 1.8 times too high for five of nine films with much La or Zr, and only 0.4 to 0.6 of the four highest measured constants, those of Nb₂O₅, SrTa₂O₆, LaLuO₃ and a bismuth borate.", "electronic_dielectric_constant": 2.46, "static_dielectric_constant": 5.63, "mean_born_charges_e": {"Al": 2.71, "Mg": 2.04, "O": -1.68, "Si": 3.12}}, "run_times": ["r²SCAN+rVV10 relaxation, perturbation theory with a field and Allen–Feldman sums in our DFT code (96 atoms): 354 s on 16 vCPUs (AMD EPYC)."]}